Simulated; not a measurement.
{"formula": "LiScHfS4", "space_group": "Imma", "property": "refractive index and optical absorption", "method": {"name": "r²SCAN by independent particles, moved to HSE06's gap, without excitons, local fields, phonons or spin–orbit coupling", "program": "dft", "known_error": "In our tests on 54 crystals with direct gaps over 1.2 eV, it missed the refractive index measured below the gap by 3% on average, while Abbe numbers were about a quarter too high, and absorption near the edge was often only half the measured."}, "notes": ["The onsets share the error of HSE06's gap. In our tests on 150 semiconductors to which it gave 1 to 4 eV, HSE06 missed the measured gap by 0.3 eV on average, and was up to about 1 eV too narrow in ionic ones.", "The remaining notes are on the crystal's structure and ground state.", "The gap in r²SCAN is typically 20 to 30% too narrow, by our tests."], "caution": "Some of these results are doubtful; see the notes after them.", "values": {"refractive_index_at_long_wavelengths": 2.49, "electronic_permittivity": 6.22, "refractive_index_at_589_nm": 2.73, "refractive_index_at_589_nm_by_polarisation": {"along a": 2.8, "along b": 2.66, "along c": 2.72}, "birefringence_at_long_wavelengths": 0.08, "birefringence_at_589_nm": 0.144, "abbe_number": null, "onset_of_direct_absorption_at_1_per_μm_eV": 2.35, "onset_above_band_gap_eV": 0.21, "onset_of_direct_absorption_at_10_per_μm_eV": 3.2, "direct_absorption_at_589_nm_per_μm": 0, "efficiency_of_an_ideal_solar_cell_0.5_μm_thick_by_direct_absorption_percent": 14.2}, "structure": {"cell": {"a": 7.458, "b": 7.504, "c": 10.598}, "sites": [["Li", "4e", 0, 0.25, 0.6198], ["Sc", "4a", 0, 0, 0], ["Hf", "4c", 0.25, 0.25, 0.25], ["S", "8h", 0, 0.0162, 0.2455], ["S", "8i", 0.2365, 0.25, 0.0112]], "relaxed_in": "r²SCAN", "starting_structure": "a calculated one from the Alexandria database"}, "ground_state": {"method": "r²SCAN", "program": "dft", "energy_above_hull_meV_per_atom": 0, "magnetic_order": "none"}, "notes_on_the_results": {"notes": ["Every transition is moved up by 0.57 eV, which makes the least direct gap 2.14 eV, as in HSE06. That is also its band gap.", "The transition across r²SCAN's least direct gap, at Γ, is weak: its Kane energy 2|p|²/m is 0.40 eV, as a mean over polarisations (0.54 along a, 0.04 along b and 0.61 along c). That is summed over the 3 transitions within about 0.03 eV of the lowest. The first transition at that point whose mean Kane energy is 1 eV or more lies 1.01 eV higher.", "Some polarisation reaches 1 per μm at 2.29 eV, and at 2.46 eV all of them do, a spread of 0.17 eV. By axis, it is first reached at 2.29 eV along a, 2.46 eV along b and 2.46 eV along c.", "Up to 9 eV, the mean ε₂, smoothed by 0.1 eV, has peaks of 9.7 at 3.7 eV and 9.5 at 6.1 eV.", "The mean index rises by 0.2203 from 656 to 486 nm, for an Abbe number of 7.9, which doesn't count, since the crystal absorbs at or near those wavelengths.", "Sunlight (AM1.5G) offers 11.7 mA/cm² above the band gap of 2.14 eV, of which a film 500 nm thick on a mirror, with no reflection at its front, absorbs 8.4. With only the radiative loss of a perfect absorber with that gap, a film's efficiency would be 14.2%.", "Spin–orbit coupling, which is left out, narrows the least direct gap by 0.05 eV, and may move the onsets by as much. The absorption at 589 nm could then be much stronger."]}, "run_times": {"this_property": ["HSE06 single point with band energies (14 atoms, 3×3×3 k-mesh, bands at 3 k-points): 12 s on 16 vCPUs (AMD EPYC).", "r²SCAN single point with independent-particle optics (14 atoms, 72 k-points, 36-point k-mesh for the optics, 141 bands, k·p interpolation between the k-points): 73 s on 4 vCPUs (Intel Xeon).", "r²SCAN single point with independent-particle optics (14 atoms, 72 k-points, 1 k-point for the optics, 44 empty bands): 28 s on 4 vCPUs (Intel Xeon).", "Together these used 9.9 vCPU-minutes."]}}